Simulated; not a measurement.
{"formula": "MgCdTe2", "space_group": "P3m1", "property": "electric field gradients and quadrupole couplings", "method": {"name": "r²SCAN+rVV10", "program": "dft", "known_error": "In our tests on 74 crystals, 83 quadrupole couplings of various elements lay typically 10% from the measured ones, and within 25% four times in five, though small ones can be far off."}, "notes": ["The gradients are for atoms at rest. Vzz is the tensor's principal value of largest size. A coupling is the size of eQVzz/h, for the isotope's tabulated quadrupole moment Q (Stone, IAEA, INDC(NDS)-0833, 2021). A site's number counts its element's sites in the structure's order.", "Spin–orbit coupling is left out, which can move the gradients at and beside Te. In our tests it moved some heavy elements' by next to nothing, and Bi's in Bi₂Se₃ by over half.", "The remaining notes are on the crystal's structure and ground state.", "The gap in r²SCAN+rVV10 is typically 20 to 30% too narrow, by our tests.", "With spin–orbit coupling a gap in r²SCAN+rVV10 is usually too narrow, so it needn't be nearer the real one than the gap without."], "caution": "The crystal's structure or ground state is in some doubt; see the notes after the results.", "structure": {"cell": {"a": 4.405, "c": 7.344}, "sites": [["Mg", "1a", 0, 0, 0], ["Cd", "1b", "1/3", "2/3", 0.4666], ["Te", "1b", "1/3", "2/3", 0.841], ["Te", "1c", "2/3", "1/3", 0.2866]], "relaxed_in": "r²SCAN+rVV10", "starting_structure": "a calculated one from the Alexandria database"}, "values": {"sites": {"Mg": {"Vzz_1e21_V_per_m2": 1.37, "asymmetry": 0.0, "Vzz_axis": "along c", "isotope": "25Mg", "quadrupole_coupling_size_MHz": 6.6, "highest_NQR_line_MHz": 1.98}, "Cd": {"Vzz_1e21_V_per_m2": -6.44, "asymmetry": 0.0}, "Te1": {"Vzz_1e21_V_per_m2": 20.9, "asymmetry": 0.0}, "Te2": {"Vzz_1e21_V_per_m2": -6.66, "asymmetry": 0.0}}}, "ground_state": {"method": "r²SCAN+rVV10", "program": "dft", "energy_above_hull_meV_per_atom": 77, "magnetic_order": "none"}, "notes_on_the_results": {"notes": ["The remaining notes are on the crystal's structure and ground state.", "Another structure of this formula, one from the Materials Project in space group R3m, lies 75 meV per atom below the crystal."]}, "run_times": {"this_property": ["r²SCAN+rVV10 single point with electric field gradients (4 atoms, 375 k-points): 9 s on 4 vCPUs (AMD EPYC)."]}}